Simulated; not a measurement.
{"formula": "EuVSiO5", "space_group": "P-1", "property": "band gap", "method": {"name": "HSE06, without phonons or spin–orbit coupling", "program": "dft", "known_error": "In our tests on 44 magnetic insulators of 3d metals, HSE06 missed the measured gap, mostly an edge of absorption, by 0.7 eV on average, and was usually too wide."}, "notes": ["Whether the gap is direct is judged in the zone of the magnetic cell, which is twice as large as the crystal's primitive cell and folds its bands.", "HSE06 can hold up moments and open a false gap in a compound that is really a metal, as many with one d electron or a mixed valence are.", "HSE06 with spin–orbit coupling isn't set up here for magnets.", "Spin–orbit coupling, which is left out, splits a partly filled f shell, and may change this gap markedly.", "The remaining notes are on the crystal's structure and ground state.", "r²SCAN can make the volume of a compound of divalent Eu 5% too small. It also binds trivalent Eu too weakly, by about 0.6 eV for each Eu atom beyond its usual error, in our test against measurement.", "r²SCAN+U can choose the wrong magnetic order, or give one to a crystal that really has none.", "With a U, an order of the d orbitals can distort a crystal far more than it really does."], "caution": "The crystal's structure or ground state is in some doubt; see the notes after the results.", "structure": {"cell": {"a": 5.475, "b": 5.575, "c": 6.955, "alpha": 104.72, "beta": 101.86, "gamma": 106.74}, "sites": [["Eu", "2i", 0.3424, 0.6794, 0.2296], ["V", "1a", 0, 0, 0], ["V", "1b", 0, 0, 0.5], ["Si", "2i", 0.3125, 0.6762, 0.7424], ["O", "2i", 0.0644, 0.933, 0.2409], ["O", "2i", 0.0931, 0.6775, 0.872], ["O", "2i", 0.2556, 0.377, 0.5921], ["O", "2i", 0.3145, 0.8742, 0.6054], ["O", "2i", 0.4003, 0.2455, 0.0805]], "relaxed_in": "r²SCAN+U (U = 1 eV on V)", "starting_structure": "a guess, made by putting other elements into another crystal's structure, and relaxing or resizing it with learned potentials"}, "values": {"band_gap_eV": 0.19, "gap_type": "direct", "least_direct_gap_eV": 0.19, "band_gap_with_spin_orbit_eV": null, "sizes_of_the_largest_moments_within_atomic_spheres_μB": {"Eu": 6.28, "V": 1.39}}, "ground_state": {"method": "r²SCAN+U", "program": "dft", "energy_above_hull_meV_per_atom": 0, "band_gap_eV": 0.0, "magnetic_order": "antiferromagnetic", "kind_of_order_is_decided_in_this_method": false}, "notes_on_the_results": {"notes": ["The remaining notes are on the crystal's structure and ground state.", "The crystal's relaxation began in space group C2/c with 16 atoms in the primitive cell, and didn't keep that symmetry.", "Its Eu has a moment of about 6 μB, which marks it as trivalent, or nearly so. The real trivalent ion has no moment in its ground state, since its orbital moment, which is left out here, cancels its spin. r²SCAN+U also puts its one empty majority-spin 4f level at or just above the Fermi level, which closes any real gap or makes it far too narrow.", "The magnetic order is undecided, since the lowest states are too close to rank with confidence.", "r²SCAN puts europium's filled 4f states too high, which often closes a gap. In that functional the crystal's electrons nearly fill whole bands, so the real one may well be a semiconductor."]}, "run_times": {"this_property": ["HSE06 single point with band energies, 3 runs (32 atoms, 48 k-points, spin-polarised): from 2.9 min to 5.6 min (both of those: bands at 6 k-points) on 32 vCPUs (Intel Xeon), summing to 13 min.", "PBEsol+U single point, 2 runs (32 atoms, 8 k-points, spin-polarised): 56 s to 1.9 min each on 4 vCPUs (Intel Xeon).", "PBEsol+U search for the lowest filling of the orbitals (32 atoms, 8 k-points, spin-polarised, light settings): 14 min on 4 vCPUs (Intel Xeon).", "Together these used 7.9 vCPU-hours."]}}